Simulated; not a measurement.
{"formula": "Mg2Pt5Ga", "space_group": "Pbam", "property": "optical response and colour of a metal", "method": {"name": "r²SCAN", "program": "dft", "known_error": "In our tests on 21 metals, its reflectance near 633 nm missed the measured one by 4 percentage points in the median, but by 19 to 28 in copper, TiN and AuAl₂, and in an earlier test by 38 in VN."}, "notes": ["The spectrum is that of independent particles, without local fields or spin–orbit coupling. The free electrons' damping isn't calculated, but taken as 0.1 eV. The transitions between bands are smeared by 0.1 eV, and their lifetimes, which would smooth peaks and dips, are left out.", "A reflectance is a flat surface's at normal incidence, and the colour is that of its mirror reflection in daylight. They and ε are means over polarisations. The film is free-standing and has that mean ε, and the sunlight is AM1.5G. The sphere is far smaller than the wavelength, and a value for a range is a mean over photon energy.", "The lowest plasmon is taken as the first energy at which ε₁ rises through zero with an ε₂ under 2, or under 5 if that zero is sharp. The strongest peak of energy loss can lie far higher. Over 8 eV ε₁ often grazes zero, so the plasmon can be many eV wide, and another zero could have counted. Its energy hasn't been tested against measurement."], "structure": {"cell": {"a": 5.5, "b": 10.846, "c": 4.025}, "sites": [["Mg", "4g", 0.1959, 0.1385, 0], ["Pt", "2b", 0, 0, 0.5], ["Pt", "4g", 0.2043, 0.3908, 0], ["Pt", "4h", 0.0482, 0.7427, 0.5], ["Ga", "2d", 0, 0.5, 0.5]], "relaxed_in": "r²SCAN", "starting_structure": "a calculated one from the Alexandria database"}, "values": {"unscreened_plasma_energy_of_free_electrons_eV": 3.74, "least_unscreened_plasma_energy_over_polarisations_eV": 3.52, "polarisation_of_plasmon_and_onset": "along b", "lowest_plasmon_eV": 17.94, "interband_onset_eV": null, "reflectance_percent": {"450 nm": 62, "550 nm": 68, "633 nm": 67, "650 nm": 67}, "permittivity_at_633_nm": {"ε1": -9.2, "ε2": 35}, "interband_ε2": {"0.5 eV": 59, "0.75 eV": 40, "1 eV": 36, "1.25 eV": 35, "1.5 eV": 38, "2 eV": 34, "3 eV": 12, "5 eV": 6.7}, "plasmonic_quality_−ε1/ε2_at_633_nm": 0.26, "colour_CIELAB": {"L*": 86, "a*": -2, "b*": 4, "C*": 5}, "sunlight_absorbed_by_an_opaque_piece_percent": 36, "daylight_through_a_10_nm_film_percent": 15, "width_of_hyperbolic_range_eV": 0.0, "absorption_of_a_small_sphere_in_water_um2_per_um3": {"400 to 700 nm": 14, "700 to 1350 nm": 3.4}, "mean_interband_ε2_from_800_to_2500_nm": 40}, "ground_state": {"method": "r²SCAN", "program": "dft", "energy_above_hull_meV_per_atom": 0, "magnetic_order": "none"}, "notes_on_the_results": {"notes": ["The free electrons' plasma energy is 3.74 eV (3.8 along a, 3.9 along b and 3.5 along c). The plasmon is given for light polarised along b, where the crystal conducts best. That polarisation's ε₁ first rises through zero at 0.77 eV, but with an ε₂ of 40 that is too damped to count as a plasmon. The lowest zero that is sharp, or has little loss, is the plasmon at 17.94 eV.", "For light polarised along b, the ε₂ of the transitions between bands is already over 1 at 0.3 eV, the lowest energy that is looked at, so no onset is given. A clear window, in which it stays under 1 just above the plasmon, is looked for only where the plasmon lies under 5 eV.", "At 633 nm, depending on the polarisation, it reflects 67% along a, 68% along b and 66% along c, a contrast of 2 points.", "The absorption of a small sphere of it in water has no strong, clear peak between 0.5 and 5 eV, but rises to 68 μm² per μm³ by 5 eV. The sphere's plasmon needs ε₁ near −3.5 and a small ε₂.", "From 5.73 eV to 6.28 eV, ε₁ is negative for one polarisation and positive for another, and that is the widest of several such stretches. But to count as hyperbolic it has to be larger in size than ε₂ in both, and no such range is 0.05 eV wide. Within that stretch it comes nearest at 6.16 eV, where ε is −0.48 + 5.3i along a, −0.02 + 5.4i along b and 0.45 + 6.0i along c."]}, "run_times": {"this_property": ["r²SCAN single point with independent-particle optics (16 atoms, 240 k-points, 120-point k-mesh for the optics, 248 bands, k·p interpolation between the k-points): 7.2 min on 4 vCPUs (Intel Xeon)."]}}